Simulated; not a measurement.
{"formula": "C18H6F6N2O4", "space_group": "P2_1/c", "property": "point defect", "of": {"defect": "O vacancy", "site": ["O", "4e", 0.1799, 0.6586, 0.3147]}, "method": {"name": "DD-RSH-CAM supercell at one k-point, with the atoms held where r²SCAN+rVV10 left them after a search in PBEsol, and corrected for its size", "program": "VASP 6.6.1, with our DFT code for the band gap and the permittivities, and pydefect 0.10.1 for the correction", "known_error": "Seven anion vacancies' levels were 0.2 eV from measured ones on average."}, "notes": ["Charges from +2 to −2 were calculated, in a supercell of 144 atoms whose images lie 9.6 Å apart. There, at one mean-value k-point, away from Γ, VASP relaxed 15 defect structures with PBEsol, and then, with r²SCAN+rVV10, the best at each charge that the defect held. A relaxation stops, often at its first step in the second functional, once it is predicted to gain under 4 meV more in the first or 8 meV in the second, and that gain is counted. One that runs out of steps may have up to 50 meV left. The size correction (after Kumagai and Oba) uses a static permittivity of 3.0 to 4.2 by axis. Of two sites it is on the one that is lowest at a charge of 0, by 1.77 eV in PBEsol. Its other charges were started only there, and on another site its levels may differ.", "In our tests on nine oxides of Zn, Cd or main-group metals, DD-RSH-CAM's gap was always wider than the measured one, by 0.7 eV on average. So this gap may be too wide, and levels may lie nearer one edge or both than is given.", "The remaining notes are on the crystal's structure and ground state.", "In a crystal of molecules, the gap in r²SCAN+rVV10 was typically 35 to 45% narrower than by G₀W₀ in our tests."], "caution": "Some of these results are doubtful; see the notes after them.", "values": {"host_band_gap_eV": 4.78, "stable_charges": [0, -1], "transition_levels": [{"charges": "0/-1", "above_valence_band_eV": 3.68, "below_conduction_band_eV": 1.11}]}, "structure": {"cell": {"a": 10.365, "b": 4.792, "c": 17.428, "beta": 121.24}, "sites": [["C", "4e", 0.0127, 0.2657, 0.424], ["C", "4e", 0.0526, 0.0513, 0.4866], ["C", "4e", 0.069, 0.5803, 0.3338], ["C", "4e", 0.1128, 0.1434, 0.8987], ["C", "4e", 0.1974, 0.5666, 0.0228], ["C", "4e", 0.256, 0.2344, 0.4349], ["C", "4e", 0.2976, 0.0211, 0.498], ["C", "4e", 0.3082, -0.0113, 0.8496], ["C", "4e", 0.3981, 0.5942, 0.3067], ["H", "4e", 0.0963, 0.6328, 0.6074], ["H", "4e", 0.2331, 0.7328, 0.0715], ["H", "4e", 0.4079, 0.5756, 0.0268], ["O", "4e", 0.0476, 0.2072, 0.2032], ["O", "4e", 0.1799, 0.6586, 0.3147], ["N", "4e", 0.3535, 0.1842, 0.9071], ["F", "4e", 0.3348, 0.0179, 0.7242], ["F", "4e", 0.4004, 0.629, 0.7978], ["F", "4e", 0.4601, 0.4977, 0.6452]], "relaxed_in": "r²SCAN+rVV10", "starting_structure": "a measured one from the Crystallography Open Database"}, "ground_state": {"method": "r²SCAN+rVV10", "program": "our DFT code", "energy_above_hull_meV_per_atom": 259, "magnetic_order": "none"}, "notes_on_the_results": {"notes": ["VASP then ran DD-RSH-CAM on three of the defect's structures and on the perfect cell, with the atoms held. Those are the states that were stable in r²SCAN or might become so, and the hybrid hasn't tested any other charge. The valence-band top is the perfect cell's highest level, moved by r²SCAN's step from its k-point to the true top, and the gap of 4.8 eV is DD-RSH-CAM's by our DFT code. DD-RSH-CAM's share of exact exchange falls from 100% at short range to 33% at long range, which is the inverse of the crystal's electronic permittivity, and is half way between at 0.4 Å.", "As the Fermi level rises through the gap, the defect's charge goes from 0 to −1. (0/−1) lies 3.68 eV above the valence-band top and 1.11 eV below the conduction-band bottom. No positive state was found to be stable in the gap.", "Counting from the valence-band top, the study from r²SCAN+rVV10's energies, in HSE06's gap of 3.4 eV, has (0/−1) at 2.66 eV. That puts (0/−1) 0.73 eV below HSE06's conduction-band bottom.", "At a charge of 0, its 2 nearest C (at first 1.34 to 1.40 Å away) move by 0.1 to 0.4 Å inwards, and two C have formed a bond of 1.55 Å. At a charge of −1, with one unpaired electron and 58% of the atoms' spin on one O and one N, its 2 nearest C (at first 1.34 to 1.40 Å away) move by 0.2 to 0.4 Å inwards, and two C have formed a bond of 1.47 Å.", "At a charge of 0, DD-RSH-CAM leaves a force of 1.1 eV/Å, net of any in the perfect cell, on an atom, so that state might gain up to some tenths of an eV by relaxing.", "The remaining notes are on the crystal's structure and ground state.", "Its volume ends 8% smaller than in the measured structure from which it began. The calculation leaves out thermal and zero-point expansion."]}, "run_times": {"this_property": ["Our DFT code, r²SCAN DFPT permittivity and Born charges with their ground state (72 atoms, 24 k-points, further k-points of its own for the field's response): 29 s on 16 vCPUs (AMD EPYC).", "Our DFT code, RPA@r²SCAN dielectric matrix at one q-point with its ground state (72 atoms, 2 k-points, 3,088 empty bands, 100 eV screening cutoff): 6.0 min on 16 vCPUs (AMD EPYC).", "Our DFT code, DD-RSH-CAM single point (72 atoms, 18 k-points): 6.9 min on 32 vCPUs (Intel Xeon).", "Our DFT code, DD-RSH-CAM's screened stand-in single point with band energies (72 atoms, 18 k-points, bands at 3 k-points): 9.7 min on 32 vCPUs (Intel Xeon).", "Our DFT code, r²SCAN single point, 2 runs (72 atoms): 10 s (16 k-points) and 55 s (48 k-points) on 16 vCPUs.", "Our DFT code, r²SCAN single point with band energies, 4 runs (72 atoms): from 10 s (30 k-points, bands at 4 k-points) to 24 s (16 k-points, bands at 42 k-points) on 16 vCPUs (AMD EPYC), summing to 59 s.", "Our DFT code, HSE06 single point with band energies (72 atoms, 18 k-points, bands at 3 k-points): 6.7 min on 32 vCPUs (Intel Xeon).", "Our DFT code, r²SCAN DFPT Γ-point phonons, permittivity and Born charges with their ground state (72 atoms, 24 k-points, further k-points of its own for the field's response): 10 min on 16 vCPUs (Intel Xeon).", "pydefect, finite-size charge corrections, 15 runs: 2 to 4 s each on 4 vCPUs (Intel Xeon), summing to 34 s.", "Its runs, timed or not, include those on the perfect crystal, and the semilocal search for the defect's structures."]}}